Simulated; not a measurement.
{"formula": "Mg2AlO2(BO3)", "space_group": "Pbam", "property": "spin–orbit splittings at the band edges", "method": {"name": "r²SCAN with spin–orbit coupling", "program": "dft", "known_error": "In our tests on 11 semiconductors with no atom heavier than tellurium, r²SCAN's split-off energies were typically 5% under the measured ones (in Carrier and Wei, arXiv:cond-mat/0403409), while its gaps are usually too narrow, and its spin splittings have had only one test against measurement (Sakano et al., arXiv:1205.3005)."}, "notes": ["The bands, and so the gap, were made self-consistent with spin–orbit coupling, with no atom moved.", "The crystal has an inversion, which with time reversal keeps every level twofold, so no band's spins are split.", "Coordinates of k are in the reciprocal axes of the conventional cell.", "The remaining notes are on the crystal's structure and ground state.", "The gap in r²SCAN is typically 20 to 30% too narrow, by our tests."], "structure": {"cell": {"a": 9.192, "b": 12.071, "c": 2.899}, "sites": [["Mg", "2a", 0, 0, 0], ["Mg", "2d", 0, 0.5, 0.5], ["Mg", "4g", 0.0014, 0.2794, 0], ["Al", "4h", 0.2392, 0.8857, 0.5], ["B", "4h", 0.2316, 0.14, 0.5], ["O", "4g", 0.1149, 0.8573, 0], ["O", "4g", 0.1261, 0.4232, 0], ["O", "4h", 0.12, 0.6418, 0.5], ["O", "4h", 0.1545, 0.0412, 0.5], ["O", "4h", 0.1574, 0.24, 0.5]], "relaxed_in": "r²SCAN", "starting_structure": "a guess, made by putting other elements into another crystal's structure, and relaxing or resizing it with learned potentials"}, "values": {"r²SCAN_gap_without_the_coupling_eV": 6.24, "r²SCAN_gap_with_the_coupling_eV": 6.24, "valence_top_at": "near k = (0, 0, 0.1)", "conduction_bottom_at": "Γ", "valence_spin_splitting_meV": 0, "valence_spin_splitting_coefficient_α_eV_Å": 0, "conduction_spin_splitting_meV": 0, "conduction_spin_splitting_coefficient_α_eV_Å": 0}, "ground_state": {"method": "r²SCAN", "program": "dft", "energy_above_hull_meV_per_atom": 3, "magnetic_order": "none"}, "notes_on_the_results": {"notes": ["Without the coupling, neither edge is a threefold level that lies clear of the other bands, so no split-off energy is given."]}, "run_times": {"this_property": ["r²SCAN+SOC single point with band energies (36 atoms, 32 k-points, with a search for the band edges over many further k-points): 28 s on 16 vCPUs (AMD EPYC)."]}}